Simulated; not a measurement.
{"material": "amorphous Ta₉₀Pb₁₀ oxide", "nominal_atomic_percent": {"O": 70.15, "Pb": 2.99, "Ta": 26.87}, "how_its_cells_were_made": "The learned potential PET-MAD-S 1.6 cooled 6 melts of about 98 atoms (starting temperature 4200 to 4500 K) at 93 to 99 K/ps, with its pressure corrected to DFT's, to 45% of their starting temperature, and then to 300 K in a few ps. VASP, in r²SCAN+rVV10 without spin, then relaxed each glass's atoms and volume at 0 K. Springs kept the hot anions from pairing. So fast a quench leaves more disorder than a real glass has, and the composition may really crystallise or unmix.", "cell": "Number 2 of 6. One cell's values scatter about the glass's.", "atoms_in_the_cell": {"O": 68, "Pb": 3, "Ta": 26}, "structure": {"method": "A learned potential's quench, last relaxed in r²SCAN+rVV10 by our DFT code.", "cubic_cell_side_angstrom": 11.106, "positions_angstrom": {"O": [[10.67, 4.59, 7.26], [7.48, 6.47, 9.37], [11.07, 10.89, 4.34], [9.61, 7.06, 5.0], [2.54, 0.04, 3.9], [2.29, 9.38, 9.33], [0.67, 7.25, 10.93], [3.61, 3.08, 10.76], [0.41, 2.73, 3.39], [0.27, 6.62, 2.69], [6.59, 1.7, 8.33], [10.95, 0.73, 1.81], [1.01, 7.25, 7.75], [8.53, 10.55, 1.71], [4.97, 6.25, 10.28], [8.06, 8.64, 8.24], [3.55, 7.46, 6.62], [8.81, 3.06, 8.73], [8.98, 1.34, 6.52], [1.03, 7.48, 5.26], [4.8, 9.26, 10.34], [6.59, 8.25, 0.76], [9.6, 9.72, 6.12], [2.06, 9.58, 6.33], [6.23, 10.12, 2.58], [3.26, 2.01, 2.27], [1.97, 8.8, 3.18], [4.99, 0.38, 5.17], [4.87, 4.19, 1.87], [9.6, 7.06, 7.35], [4.77, 5.21, 7.56], [0.17, 2.27, 9.22], [1.91, 5.01, 6.24], [7.67, 8.73, 4.06], [6.8, 9.49, 6.31], [6.79, 3.01, 5.55], [1.35, 4.38, 9.48], [2.39, 0.79, 9.87], [7.03, 6.78, 6.05], [0.45, 2.06, 5.9], [4.57, 0.6, 0.24], [8.93, 8.46, 11.04], [2.47, 4.36, 3.6], [0.31, 10.96, 7.64], [2.59, 6.04, 1.39], [6.7, 1.98, 0.79], [8.74, 7.17, 2.3], [7.48, 0.38, 4.36], [9.88, 4.45, 2.11], [4.91, 6.97, 2.18], [0.1, 9.22, 1.66], [9.92, 5.69, 9.75], [2.23, 10.83, 1.24], [9.32, 2.57, 0.1], [8.02, 0.35, 10.02], [3.04, 8.48, 0.7], [6.5, 3.79, 9.98], [8.74, 2.05, 2.69], [10.93, 4.93, 4.76], [7.31, 4.55, 7.38], [0.9, 2.85, 0.71], [4.53, 8.98, 4.54], [5.04, 5.07, 4.73], [3.02, 2.56, 5.24], [10.58, 8.88, 9.02], [3.26, 6.67, 4.29], [5.55, 1.67, 2.95], [8.07, 5.04, 4.12]], "Pb": [[6.42, 10.2, 8.69], [2.29, 6.44, 9.54], [10.12, 10.53, 10.85]], "Ta": [[1.77, 2.57, 10.24], [1.28, 7.62, 1.49], [7.75, 2.16, 10.27], [11.07, 6.35, 6.22], [9.21, 7.54, 9.44], [7.31, 0.85, 2.6], [4.66, 2.39, 1.1], [0.97, 10.61, 2.72], [1.09, 9.21, 7.99], [7.67, 2.55, 7.14], [4.83, 7.68, 0.43], [3.82, 1.37, 4.07], [10.38, 2.63, 1.84], [6.13, 9.99, 4.63], [10.57, 0.4, 6.07], [2.72, 8.5, 4.91], [3.25, 10.46, 10.85], [3.65, 5.75, 6.05], [7.8, 8.83, 2.06], [6.16, 5.29, 9.0], [8.4, 8.26, 6.23], [10.53, 4.08, 8.97], [3.76, 5.46, 2.72], [9.71, 5.91, 3.3], [6.81, 5.01, 5.44], [1.24, 3.5, 4.87]]}}, "density": {"method": "The volume that VASP's r²SCAN+rVV10 gave after the learned potential's quench.", "known_error": "It was 4% from the measured density (root mean square) in 45 oxide glasses and dense films.", "g_per_cm3": 7.77}, "thermal_conductivity": {"method": "Calculated by the harmonic theory of Allen and Feldman, in r²SCAN+rVV10 without spin, by our plane-wave PAW DFT code. That relaxed the cell's atoms again at its volume, to 0.003 eV/Å, and found its force constants by perturbation theory, at 500 eV and Γ. They were interpolated to 4×4×4 wavevectors, with the long-ranged forces of the Born charges. A mode's diffusivity sums its couplings to the others by the heat flux, and we gave that sum's delta function a Gaussian's standard deviation of 1.1 meV, which is four spacings of the lower half of the modes. The modes have Bose–Einstein statistics, and the structure is frozen at every temperature. Anharmonicity, the long free paths of sound waves, any electrons' heat and a film's interfaces are left out.", "known_error": "It usually reads low, and it failed its check on films. For about 55 bulk oxide glasses at room temperature, it gave a median 0.8 of the measured value, and 0.65 to 1.1 for eight in ten. About a quarter of those were measured as diffusivities, which we multiplied by our own heat capacities. For 19 oxide and nitride films the median was 0.8 too, but that range was 0.5 to 1.6, and it predicted the changes between one laboratory's films no better than assuming none. In–Zn and In–Ga–Zn oxides read 0.45 to 0.75, and no oxide of Hf or Zr could be checked. Other temperatures are nearly unchecked, and the cold values can be much lower still, as Si₃N₄'s was at 100 K.", "at_300_k_w_per_m_k": 0.677, "along_x_y_and_z_at_300_k_w_per_m_k": [0.693, 0.717, 0.621], "by_temperature_w_per_m_k": {"100 K": 0.348, "150 K": 0.471, "200 K": 0.561, "250 K": 0.627, "300 K": 0.677, "400 K": 0.743, "500 K": 0.781, "600 K": 0.805}}, "dielectric_response": {"method": "Perturbation theory in r²SCAN+rVV10 by our DFT code, on a shifted 2×2×2 mesh, with the ions' part from the harmonic modes at Γ. One soft mode can dominate that part in a cell.", "known_error": "These weren't themselves checked against measurements. In 356 oxide cells both constants were a median 2% above those of a method in VASP, whose static constant erred by about 25% against measured oxides. That one was 1.6 to 1.8 times too high for five of nine films with much La or Zr, and only 0.4 to 0.6 of the four highest measured constants, those of Nb₂O₅, SrTa₂O₆, LaLuO₃ and a bismuth borate.", "electronic_dielectric_constant": 4.43, "static_dielectric_constant": 21.1, "mean_born_charges_e": {"O": -2.55, "Pb": 3.31, "Ta": 6.28}}, "run_times": ["r²SCAN+rVV10 relaxation, perturbation theory with a field and Allen–Feldman sums in our DFT code (97 atoms): 411 s on 16 vCPUs (AMD EPYC)."]}